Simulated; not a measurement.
{"formula": "Li2PO2N", "space_group": "Cmc2_1", "property": "Seebeck coefficient against doping and temperature", "of": {"carriers": "electrons"}, "method": {"name": "Boltzmann equation at a constant relaxation time, on HSE06's bands with spin–orbit coupling, as our own script fitted them to its levels and r²SCAN's", "program": "The DFT code and BoltzTraP2 26.3.1", "known_error": "In our only tests with gaps over 1 eV in r²SCAN, on three oxides and TiCoSb, whose gaps reach 2.2 eV, it fell short of all 14 measured coefficients, typically by a third."}, "notes": ["BoltzTraP2 interpolated the bands from 177 k-points that symmetry leaves distinct, and misses further points near the edges by about 1 meV.", "Each mass is that of one parabolic band with as many electrons and the same conductivity or Seebeck coefficient.", "The values without an axis are for grains of all orientations side by side.", "While one sign of carrier conducts, the coefficient depends on how the relaxation time changes with energy, and not on its length. The second set of values has scattering in proportion to the density of states, which in doped crystals missed measurements by more, nearly always falling short, and sometimes had the wrong sign.", "Doping only moves the Fermi level in the static crystal's bands, which is crude at 10²¹ per cm³. Phonon drag and polarons are left out, and whether the crystal can be so doped or so heated isn't calculated.", "The remaining notes are on the crystal's structure and ground state.", "The gap in r²SCAN is typically 20 to 30% too narrow, by our tests."], "caution": "Some of these results are doubtful; see the notes after them.", "structure": {"cell": {"a": 9.012, "b": 5.384, "c": 4.701}, "sites": [["Li", "8b", 0.1663, 0.1585, 0], ["P", "4a", 0, 0.3448, 0.498], ["O", "8b", 0.1397, 0.1931, 0.4158], ["N", "4a", 0, 0.385, 0.8423]], "relaxed_in": "r²SCAN", "starting_structure": "a calculated one from the Materials Project"}, "values": {"net_doping_per_cm3": [1e+18, 1e+19, 1e+20, 1e+21], "seebeck_coefficient_microvolt_per_K": {"300 K": [-426, -233, -80, null], "600 K": [-516, -320, -142, -70], "900 K": [-575, -378, -194, -101]}, "seebeck_coefficient_with_scattering_by_density_of_states_microvolt_per_K": {"300 K": [-376, -189, -52, null], "600 K": [-466, -271, -100, 23], "900 K": [-516, -320, -135, 6]}, "seebeck_coefficient_by_axis_microvolt_per_K": {"a": {"300 K": [-425, -233, -80, null], "600 K": [-517, -321, -143, -78], "900 K": [-578, -381, -197, -110]}, "b": {"300 K": [-426, -234, -80, null], "600 K": [-517, -321, -142, -59], "900 K": [-574, -377, -192, -85]}, "c": {"300 K": [-425, -233, -79, null], "600 K": [-515, -319, -140, -73], "900 K": [-573, -376, -192, -107]}}, "conductivity_over_relaxation_time_1e18_per_ohm_m_s": {"300 K": [0.047, 0.47, 4.5, null], "600 K": [0.045, 0.45, 4.4, 35], "900 K": [0.043, 0.43, 4.2, 34]}, "conductivity_over_relaxation_time_by_axis_1e18_per_ohm_m_s": {"a": {"300 K": [0.05, 0.49, 4.8, null], "600 K": [0.048, 0.48, 4.7, 40], "900 K": [0.046, 0.46, 4.5, 39]}, "b": {"300 K": [0.046, 0.46, 4.5, null], "600 K": [0.045, 0.45, 4.4, 34], "900 K": [0.043, 0.43, 4.2, 32]}, "c": {"300 K": [0.044, 0.44, 4.2, null], "600 K": [0.042, 0.42, 4.1, 31], "900 K": [0.04, 0.4, 3.9, 31]}}, "fermi_level_above_the_conduction_band_bottom_eV": {"300 K": [-0.06, 0.0, 0.12, null], "600 K": [-0.18, -0.06, 0.11, 0.48], "900 K": [-0.32, -0.14, 0.07, 0.44]}, "conductivity_mass_in_electron_masses": {"300 K": [0.6, 0.61, 0.63, null], "600 K": [0.62, 0.63, 0.65, 0.81], "900 K": [0.65, 0.65, 0.67, 0.83]}, "seebeck_mass_in_electron_masses": {"300 K": [0.59, 0.59, 0.6, null], "600 K": [0.6, 0.6, 0.61, 1.2], "900 K": [0.63, 0.63, 0.65, 1.2]}, "highest_power_factor_over_relaxation_time_1e10_W_per_m_K2_s": {"300 K": 4.5, "600 K": 17, "900 K": 35}, "doping_at_that_power_factor_per_cm3": {"300 K": 1e+21, "600 K": 1e+21, "900 K": 1e+21}, "seebeck_coefficient_at_that_power_factor_microvolt_per_K": {"300 K": -36, "600 K": -70, "900 K": -101}, "with_a_coefficient_of_at_least_100_microvolt_per_K": {"highest_power_factor_over_relaxation_time_1e10_W_per_m_K2_s": {"300 K": 3.2, "600 K": 8.8}, "doping_at_that_power_factor_per_cm3": {"300 K": 4e+19, "600 K": 1e+20}, "seebeck_coefficient_at_that_power_factor_microvolt_per_K": {"300 K": -132, "600 K": -132}}, "gap_of_these_bands_eV": 7.57}, "ground_state": {"method": "r²SCAN", "program": "dft", "energy_above_hull_meV_per_atom": 0, "magnetic_order": "none"}, "notes_on_the_results": {"notes": ["The bands are r²SCAN's, corrected by a fit to HSE06's own levels at 65 k-points. Near the edges the fit misses a point that is left out of it by about 1 meV, on average.", "The bands have a gap of 7.57 eV, against a gap of 6.53 eV in r²SCAN with spin–orbit coupling.", "Within 0.3 eV of their bottom, the conduction bands have minima at Γ (one valley).", "A null Seebeck coefficient at one doping is where the Fermi level would lie over 0.5 eV beyond the gap, which wasn't calculated.", "The highest power factor is sought among the dopings of 10¹⁷ to 10²¹ per cm³ that give the coefficient the carriers' own sign, and leave the Fermi level within 0.5 eV of the gap. At 300, 600 and 900 K it is still rising at one of those limits. At 300 and 600 K its coefficient is under 100 μV/K in size, so the carriers' own conduction of heat would leave a poor thermoelectric."]}, "run_times": {"this_property": ["r²SCAN+SOC single point with band energies, 4 runs (12 atoms, 96 k-points): from 7 s (bands at 17 k-points) to 19 s (bands at 104 k-points) on 16 vCPUs (AMD EPYC), summing to 46 s.", "r²SCAN+SOC single point with band energies (12 atoms, 96 k-points, bands at 4 k-points): 15 s on 4 vCPUs (AMD EPYC).", "Gaussian-process model of a hybrid's correction to the bands, 3 runs: 2 to 3 s each on 4 vCPUs (Intel Xeon), summing to 7 s.", "HSE06+SOC single point with band energies, 2 runs (12 atoms, 48 k-points, light settings): 60 s (bands at 28 k-points) and 65 s (bands at 20 k-points) on 16 vCPUs (AMD EPYC).", "BoltzTraP2, band interpolation and Boltzmann transport (12 atoms, 12 bands, 177 irreducible k-points): 8 s on 4 vCPUs (Intel Xeon).", "BoltzTraP2, band interpolation and search for valleys (12 atoms, 12 bands, 177 irreducible k-points): 4 s on 4 vCPUs (Intel Xeon).", "Together these used 48 vCPU-minutes."]}}